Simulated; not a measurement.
{"formula": "Ce2SnBr8", "space_group": "C2/m", "property": "effective masses", "method": {"name": "r²SCAN+rVV10 without spin–orbit coupling or phonons, as the bare bands' conductivity masses, averaged over each edge's carriers at 300 K", "program": "The DFT code and BoltzTraP2 26.3.1"}, "notes": ["A carrier's mass is the harmonic mean over directions.", "The distance to the next band is the least at one k-point, among the states within 0.1 eV of the edge.", "The masses are averaged over magnetic domains.", "Spin–orbit coupling on its heavy atoms can change the masses markedly.", "The moments are held in their order, which a real crystal may have lost at 300 K. Another order, even of nearly the same energy, can halve or double a heavy mass.", "Values are capped at 50 mₑ. A heavier mass is only rough, and the interpolation's noise can make it far too light.", "The remaining notes are on the crystal's structure and ground state.", "r²SCAN leaves the 4f electron of trivalent Ce at the Fermi level, which can make an insulator a metal. A partly filled 4f shell has several states in r²SCAN, and a calculation can end in one that is up to 0.1 eV per atom above the lowest.", "r²SCAN+rVV10 can choose the wrong magnetic order, or give one to a crystal that really has none."], "caution": "Some of these results are doubtful; see the notes after them.", "values": {"electron_mass_mₑ": "over 50", "electron_masses_by_direction_mₑ": {"at 22° from [101]": "over 50", "along b": "over 50", "at 29° from [10−1]": "over 50"}, "electron_mass_within_layers_mₑ": "over 50", "electron_density_of_states_mass_mₑ": 34, "effective_density_of_conduction_states_at_300_K_per_cm3": 5e+21, "distance_to_the_next_conduction_band_of_its_spin_eV": 0.0, "hole_mass_mₑ": "over 50", "hole_masses_by_direction_mₑ": {"at 16° from [101]": "over 50", "along b": "over 50", "at 35° from c": "over 50"}, "hole_mass_within_layers_mₑ": "over 50", "hole_density_of_states_mass_mₑ": 23, "effective_density_of_valence_states_at_300_K_per_cm3": 2.8e+21, "distance_to_the_next_valence_band_of_its_spin_eV": 0.0}, "structure": {"cell": {"a": 21.665, "b": 4.215, "c": 7.72, "beta": 91.18}, "sites": [["Ce", "4i", 0.3397, 0, 0.6693], ["Sn", "2a", 0, 0, 0], ["Br", "4i", 0.1093, 0, 0.5464], ["Br", "4i", 0.1382, 0, 0.0411], ["Br", "4i", 0.2631, 0, 0.3131], ["Br", "4i", 0.4819, 0, 0.7376]], "relaxed_in": "r²SCAN+rVV10", "starting_structure": "a calculated one from the Alexandria database"}, "ground_state": {"method": "r²SCAN+rVV10", "program": "dft", "energy_above_hull_meV_per_atom": 38, "magnetic_order": "antiferromagnetic", "kind_of_order_is_decided_in_this_method": false}, "notes_on_the_results": {"notes": ["Electrons: 260 mₑ at 22° from [101], 280 along b and 750 at 29° from [10−1], with a harmonic mean of 340. Within the layers the mass runs from 260 mₑ at 16° from [101] to 280 along b, with a harmonic mean of 270. Their density-of-states mass, with all bands and valleys, is 34.3 mₑ. At the edge's own wavevector, the next band of its spin lies 0.01 eV higher. Among the states within 0.1 eV of the edge, that vertical distance falls to zero.", "Holes: 100 mₑ at 16° from [101], 480 along b and 2700 at 35° from c, with a harmonic mean of 250. Within the layers the mass runs from 100 mₑ at 16° from [101] to 480 along b, with a harmonic mean of 170. Their density-of-states mass, with all bands and valleys, is 23.3 mₑ. At the edge's own wavevector, the next band of its spin lies 0.03 eV lower. Among the states within 0.1 eV of the edge, that vertical distance falls to zero.", "The gap of these bands, 1.04 eV, is well under HSE06's, 3.15, so their edges may be other states than the real ones, or have other shapes.", "The conduction band may be cerium's 4f, which r²SCAN misplaces.", "The magnetic cell is twice as large as the crystal's primitive cell. That folds the bands, so the next band can be the same one, brought from another wavevector.", "The interpolation failed our checks on a uniform k-mesh of 72 points, so these masses are from one of 224, with any finer points near the band edges.", "A check of the slopes at some points suggests that the interpolation makes the electrons about 13% too heavy.", "The remaining notes are on the crystal's structure and ground state.", "The magnetic order is undecided, since the states that were compared may fill their orbitals differently.", "In its magnetic order, a distortion shifts atoms by up to 0.01 Å, which is averaged out in the structure that is given.", "Beside the open 4f shell of trivalent Ce, the gap in r²SCAN+rVV10 usually opens at the 4f levels, and one of this size was typically a third of HSE06's in our tests."], "on_the_method": {"known_error": "We have no test on magnets or on bands as narrow as its electrons' and holes', whose masses depend strongly on the functional, and whose real carriers often hop as small polarons."}}, "run_times": {"this_property": ["r²SCAN+rVV10 single point with band energies, 8 runs (22 atoms, 64 k-points, spin-polarised): from 40 s (bands at 37 k-points) to 4.1 min (bands at 320 k-points) on 16 vCPUs, summing to 16 min.", "BoltzTraP2, band interpolation and Boltzmann transport, 2 runs (22 atoms, 16 bands): 3 s (37 irreducible k-points) and 4 s (121 irreducible k-points) on 4 vCPUs (Intel Xeon).", "Together these used 4.4 vCPU-hours."]}}